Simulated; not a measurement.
{"property": "core-level binding energies and their shifts (XPS)", "surface": "Si(111), with one H on each top Si atom", "species": "N2O (nitrous oxide), after a reaction on the surface. It is split into N2 (with no bond to the surface) and O (bonded to the surface's Si). Within the adsorbate 1 N–O bond opened. Within the slab 1 Si–Si bond opened.", "structure_from": "r²SCAN+rVV10 in our DFT code relaxed it, after a search with a learned potential. That search was for the whole adsorbate and met this product on the way, so other products may lie lower, and the barrier to it wasn't calculated. In that functional it lies at -3.70 eV from the clean slab and the free adsorbate.", "series": ["Core levels of the products of the adsorption of oxidants on Si(111), with one H on each top Si atom, changing the oxidant", "Core levels of the products of the adsorption of N2O on H-ended Si, changing the face", "Core levels of the products of the adsorption of N2O on Si(111), changing how the surface is ended"], "slab": "The slab was cut from the bulk crystal, with 3 bilayers and an H-capped back. The lowest bilayer and its H are held. Here its cell has 54 Si, 18 H, 2 N and O in all, on 1.15 nm², which makes 0.87 of the added species per nm².", "definition": "A binding energy is the energy that takes one electron out of that atom's core shell, with the other electrons relaxed and the nuclei held, as in the main line of an X-ray photoelectron spectrum (XPS). It counts from the clean face's vacuum level, with the substrate's own lines held where they are on the clean face, as spectra are aligned in practice. A measured spectrum counts from the sample's Fermi level, and so lies several eV lower, so it's the distances between the lines here, the substrate's included, that compare with one. A shift is this line less the other, so that a positive one is a higher binding energy. Its initial-state part is the change in the depth of the shell's Kohn–Sham level without a hole, and its final-state part is the rest, which is negative where the hole is better screened. Satellites, multiplets and vibrations are left out.", "method": "Plane-wave PAW DFT in VASP 6.6.1, in r²SCAN, HSE06 and PBEsol, all on that one structure, with a cutoff of 450 eV, real-space projectors, Gaussian smearing of 0.05 eV, a shifted 2×2 mesh, and the Coulomb kernel cut off across the vacuum. The PAW files are Si_GW, H, N_GW and O. Each energy is the difference of two self-consistent total energies, with and without the hole (ΔSCF). The hole is spherical and has no spin, and the rest of the core is frozen. The runs have no spin. The electron leaves the slab. Our own classical correction turns the thin slab, with a hole in every cell, into a thick solid with one hole. It treats the hole as a charge in a layered dielectric (after Komsa and Pasquarello, Phys. Rev. Lett. 110, 095505, 2013), whose permittivity is the slab's own answer to a field in r²SCAN. With a hole the bands' fillings are held, with few or no empty bands, so VASP's warnings of too few bands and of their order are expected. The energy is minimised until a step gains under 3 meV, or for at most 16 steps (twice, if those still gain over 30), in PBEsol from the ground state's orbitals, and then in each other functional from the last one's. That aims at the state which grows out of the ground state, though where the hole pulls an empty level down, electrons can drift into it. HSE06 took one point of that mesh, plus r²SCAN's change from there to the whole mesh. Charges are Bader's, from critic2, and count the hole's own. They're only a rough guide to a shift, since a hole makes its atom's basin swell, and the border between two atoms of one element moves easily. So a species' gain of Bader electrons overstates what the hole draws from the slab, most of all where its atom is bonded to the surface. A bond here is a distance within about 0.4 Å of the sum of two covalent radii.", "scale": "The calculation gives only differences, so each functional is made to match one measured line of each element, which no shift depends on: O 1s at 539.9 eV in H2O gas (as given by Ozaki et al., 2016); N 1s at 405.52 eV in NH3 gas (as given by Jana and Herbert, 2023); Si 2p3/2 at 107.1 eV in SiH4 gas (our estimate from the 107.3 eV that Ozaki et al., 2016 give for Si 2p, which we take for the doublet's centre).", "known_errors": "Our lab check was on bare and ended faces of Si, Ge, diamond and SiC, small organic molecules on Si and Ge, and bare III–V faces. r²SCAN missed 31 measured shifts between two lines of one element in one sample by 0.12 eV on average, or 25% of their mean size (HSE06 by 0.12 eV and PBEsol by 0.14 eV), and by 0.6 at most, and had the right sign in 24 of the 25 of 0.2 eV or more. It missed 6 distances between lines of unlike elements by 0.17 eV on average, or 0.06% (HSE06 by 0.16 eV and PBEsol by 0.24 eV), and by 0.3 at most. In a change of those from one species or surface to another it missed by 0.23 eV, or 25% of the changes' mean size. That met our own marks. On the molecules by which we chose the PAW files, r²SCAN's shifts differed on average from those of all-electron PySCF, whose whole core relaxes, by 0.03 eV for O (2%; 8 molecules; 0.05 eV in the final-state part alone), 0.04 eV for N (1%; 8 molecules; 0.02 eV in the final-state part alone) and 0.18 eV for Si (7%; 6 molecules; 0.11 eV in the final-state part alone). In tests on a few insulators and semiconductors, a line moved by 0.03 eV on average and 0.16 at most with the holes twice as far apart, at the same coverage (21 holes, in PBEsol); by 0.03 eV on average and 0.10 at most with a thicker slab (9 holes, in PBEsol); by 0.01 eV on average and 0.08 at most with a finer k-mesh (15 holes, in PBEsol); by 0.03 eV on average and 0.13 at most with a cutoff of 600 eV and exact projectors (9 holes, in r²SCAN). No shift of a surface species from a free molecule was checked against measurements, and such a one also has the error of the face's vacuum level. The lines are for this coverage, and include the field of the species in the other cells. In three PBEsol tests outside metals, a quarter of the coverage moved a line by 0.14 to 0.37 eV, or 14 to 27% of the species' change to the vacuum level. A line also depends on its structure: bonds 0.02 Å shorter moved one molecule's Hf 4f by 0.22 eV.", "substrate": {"about": "Its own lines are of a hole on one atom near the clean slab's middle, which is only 4 Å under its outermost atoms, moved by their initial-state shifts to the mean of that element's atoms there.", "binding_energy_eV": {"Si 2p3/2": {"r²SCAN": 103.99, "HSE06": 104.06, "PBEsol": 104.13}}, "electronic_permittivity_in_the_slab's_middle_in_r²SCAN": 10.4, "change_of_the_vacuum_level_from_the_clean_face's_in_r²SCAN_eV": 0.09}, "lines": [{"line": "O 1s", "atom": "O1", "which_is": "O, bonded to 2 Si of the surface", "atoms_like_it_with_itself": 1, "bond_lengths_ang": {"surface Si": [1.63, 1.65]}, "height_over_the_clean_face's_outermost_heavy_atom_ang": 0.4, "binding_energy_eV": {"r²SCAN": 535.82, "HSE06": 535.72, "PBEsol": 535.86}, "shifts": [{"from": "free N2O's O bonded to N", "eV": {"r²SCAN": -5.99, "HSE06": -5.96, "PBEsol": -5.96}, "initial-state_part_in_r²SCAN_eV": -2.62, "final-state_part_in_r²SCAN_eV": -3.37}], "in_r²SCAN": {"bader_charge_without_and_with_the_hole_e": [-1.64, -0.97], "species'_gain_of_bader_electrons_with_the_hole": 0.32, "correction_for_the_hole's_images_already_included_eV": 2.36}}, {"line": "N 1s", "atom": "N2", "which_is": "N in N2 (which has no bond to the surface), bonded to N", "atoms_like_it_with_itself": 2, "bond_lengths_ang": {"N": [1.09]}, "height_over_the_clean_face's_outermost_heavy_atom_ang": 3.5, "doubt": "Its energy was slow to settle, probably as electrons drifted into a level that the hole pulls down. So every functional's value may include some or all of that transfer, and a measured line may be split, or lie higher. The hole draws much of an electron from the slab, although its species has no bond to the surface. That state may be weak in a spectrum, whose main line would then lie higher.", "binding_energy_eV": {"r²SCAN": 406.18, "HSE06": 406.68, "PBEsol": 406.15}, "shifts": [{"from": "free N2O's N bonded to N", "eV": {"r²SCAN": -2.34, "HSE06": -2.05, "PBEsol": -2.31}, "initial-state_part_in_r²SCAN_eV": 0.04, "final-state_part_in_r²SCAN_eV": -2.38}], "in_r²SCAN": {"bader_charge_without_and_with_the_hole_e": [null, -0.6], "species'_gain_of_bader_electrons_with_the_hole": 0.61, "correction_for_the_hole's_images_already_included_eV": 2.65}}, {"line": "Si 2p3/2", "atom": "Si3", "which_is": "surface Si bonded to 3 Si, and to O of the species", "atoms_like_it_with_itself": 1, "bond_lengths_ang": {"Si": [2.31, 2.31, 2.4], "species O": [1.65]}, "height_over_the_clean_face's_outermost_heavy_atom_ang": -0.6, "binding_energy_eV": {"r²SCAN": 104.73, "HSE06": 104.79, "PBEsol": 104.79}, "shifts": [{"from": "the substrate's own line", "eV": {"r²SCAN": 0.74, "HSE06": 0.73, "PBEsol": 0.66}, "initial-state_part_in_r²SCAN_eV": 0.39, "final-state_part_in_r²SCAN_eV": 0.35}], "in_r²SCAN": {"bader_charge_without_and_with_the_hole_e": [0.76, -0.34], "correction_for_the_hole's_images_already_included_eV": 2.28}}, {"line": "Si 2p3/2", "atom": "Si4", "which_is": "surface Si bonded to H and 2 Si, and to O of the species", "atoms_like_it_with_itself": 1, "bond_lengths_ang": {"H": [1.49], "Si": [2.32, 2.32], "species O": [1.63]}, "height_over_the_clean_face's_outermost_heavy_atom_ang": 0.2, "binding_energy_eV": {"r²SCAN": 104.85, "HSE06": 104.88, "PBEsol": 104.85}, "shifts": [{"from": "the substrate's own line", "eV": {"r²SCAN": 0.86, "HSE06": 0.82, "PBEsol": 0.73}, "initial-state_part_in_r²SCAN_eV": 0.23, "final-state_part_in_r²SCAN_eV": 0.63}], "in_r²SCAN": {"bader_charge_without_and_with_the_hole_e": [1.6, 0.44], "correction_for_the_hole's_images_already_included_eV": 2.35}}], "agreement_of_the_functionals": {"shifts_whose_sign_they_agree_on": 4, "shifts_whose_sign_they_disagree_on": 0, "their_mean_span": "0.13 eV, or 5% of the shifts' mean size"}, "clean_face's_top_atoms'_binding_energies_in_r²SCAN_eV": ["Si bonded to H and 3 Si, 0.0 Å deep: 104.18", "Si bonded to 4 Si, 0.8 Å deep: 104.00"], "structure": {"about": "In Å, with z along the outward normal. The atoms with lines are numbered, and the rest of the species and the slab's nearest atoms follow.", "cell_ang": [[11.531, 0.0, 0.0], [-5.766, 9.986, 0.0], [0.0, 0.0, 23.0]], "atoms": ["O1 0.00 0.00 0.00", "N2 1.07 -0.12 3.05", "Si3 0.00 -1.27 -1.05", "Si4 0.00 1.62 -0.18", "N 0.14 -0.64 3.27", "H 0.00 2.22 1.19", "Si -1.97 -2.29 -0.42", "Si 1.98 -2.29 -0.42", "Si -1.95 2.31 -1.23", "Si 1.95 2.31 -1.23", "Si 0.00 -1.03 -3.45", "H -1.99 -2.33 1.07", "H 2.01 -2.34 1.07", "Si -1.93 4.50 -0.45", "Si 1.94 4.50 -0.45"]}, "run_times": ["the ground state of a slab in VASP, in PBEsol and then r²SCAN, with its answer to a field (75 atoms): 471 s on 16 vCPUs (AMD EPYC).", "the ground state of a slab in VASP, in PBEsol and then r²SCAN and then HSE06 (75 atoms): 479 s on 16 vCPUs (Intel Xeon).", "a core hole of a slab in VASP, in PBEsol and then r²SCAN, 4 runs (75 atoms): 197 to 908 s each on 16 vCPUs (AMD EPYC, Intel Xeon).", "a core hole of a slab in VASP, in PBEsol and then r²SCAN and then HSE06, 4 runs (75 atoms): 254 to 461 s each on 16 vCPUs (AMD EPYC, Intel Xeon).", "a core hole of a slab in VASP, in r²SCAN (75 atoms): 374 s on 16 vCPUs (AMD EPYC).", "a core hole of a slab in VASP, in r²SCAN and then HSE06 (75 atoms): 814 s on 16 vCPUs (AMD EPYC)."]}